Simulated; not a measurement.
{"formula": "Bi3Te2S", "space_group": "P-3m1", "property": "dilute substitutional solute", "of": {"solute": "W"}, "method": {"name": "r²SCAN+rVV10 supercell, relaxed in a fixed cell and corrected for its strain", "program": "dft", "known_error": "In pure non-magnetic metals, plain r²SCAN missed 22 measured heats of solution by 0.13 eV on average and up to 0.5, 32 changes of volume by 0.6 Å³ and up to 3.8, with transition metals' the worst, and 18 bindings with a vacancy by 0.07 eV and up to 0.2, and all three heats at saturation were 0.3 to 0.7 eV too high; no compound was checked."}, "notes": ["One atom of W took the place of one of Bi or S or Te in a supercell of 84 atoms that repeats every 11.4 Å, and the atoms were relaxed in the fixed cell. Each of six unlike sites was calculated.", "An element's sites are numbered in the order in which the structure lists them.", "The values leave out spin–orbit coupling.", "The remaining notes are on the crystal's structure and ground state.", "The ground state's two gaps alone don't show whether spin–orbit coupling has inverted the bands."], "caution": "Some of these results are doubtful; see the notes after them.", "structure": {"cell": {"a": 4.317, "c": 24.045}, "sites": [["Bi", "2c", 0, 0, 0.1038], ["Bi", "2d", "1/3", "2/3", 0.2764], ["Bi", "2d", "1/3", "2/3", 0.5354], ["Te", "2c", 0, 0, 0.3502], ["Te", "2d", "1/3", "2/3", 0.8092], ["S", "2d", "1/3", "2/3", 0.0529]], "relaxed_in": "r²SCAN+rVV10", "starting_structure": "a calculated one from the Materials Project"}, "values": {"replaces": "Bi", "site": ["Bi", "2c", 0, 0, 0.1038], "heat_of_solution_from_its_element_eV": 1.66, "chemical_potential_of_the_replaced_atom_for_that_heat_from_its_element_eV": 0.0, "heat_of_solution_at_saturation_eV": 2.9, "change_of_volume_Å3_per_solute_atom": -11.5, "solute_moment_μB": 1.2}, "ground_state": {"method": "r²SCAN+rVV10", "program": "dft", "energy_above_hull_meV_per_atom": 53, "magnetic_order": "none"}, "notes_on_the_results": {"notes": ["Its heat of solution on Bi1 is 1.66 eV, counted from bcc W (space group Im-3m). By these energies the host lies above a mixture of other phases, and so can't grow in equilibrium. The conditions that those would set stand in for its growth, with a chemical potential, counted from the element at 0 K, of 0.00 eV for Bi. The heat would be 2.03 eV on Bi2, 2.88 eV on S, 3.95 eV on Bi3, 4.07 eV on Te1 and 4.15 eV on Te2. At saturation the heat on Bi1 is 2.90 eV, with chemical potentials, counted from the elements at 0 K, of −1.24 eV for W and 0.00 eV for Bi, in equilibrium with solid Bi₂S₃ from the Materials Project, solid Bi₄Te₃ from the Materials Project, solid Bi₂Te₂S from the Materials Project and solid WS₂ from the Materials Project. The higher the heat at saturation, the less dissolves. The host lies 53 meV per atom above its competing phases of other formulas, and is taken as level with them for the chemical potentials, which is a convention: setting them by the host and some of those phases could move a heat by many times that much.", "With the W on Bi1, relaxing moves the nearest atoms: 3 S by 0.48 Å inwards; 3 Te by 0.17 Å inwards. The W ends 0.15 Å off the site, and as nearest neighbours has 3 S at 2.36 Å and 3 Te at 2.99 Å. By the cell's stress and the host's bulk modulus, each atom of W would shrink the crystal by 11.5 Å³, or 36% of a mean atom's volume. The W has a moment of 1.22 μB. A real solute's may fluctuate or be screened, which this calculation can't show, and its size and heat depend on it. The cell has a net moment of 2.97 μB, along the solute's.", "On Bi2 the W would change the volume by −7.9 Å³, has a moment of 1.90 μB, and has 6 Te at 2.81 to 2.84 Å. On S it would change the volume by −4.7 Å³, ends 1.12 Å off the site, has next to no moment, and has 3 S at 2.23 to 2.40 Å. On Bi3 it would change the volume by −18.6 Å³, ends 0.68 Å off the site, has a moment of 2.06 μB, and has 3 Bi at 2.89 Å and 3 Te at 2.99 Å.", "With the W on Te1, a check fails. Of the 68 atoms over 5.1 Å away, it moves 3 by more than the 0.5 Å that is allowed. The largest such move is Bi's 0.52 Å, so the supercell may be too small for it, or the crystal unstable. With the W on Te2, a check fails. It seems to shift the Fermi level of so small a supercell, which can make its energy far too high. That bears only on a much dearer site's figure.", "No site between the atoms was calculated. Each cell was relaxed again after the W had been pushed 0.3 Å off its place, so that no symmetry could hold it. That lowered the cell's energy by 0.19 eV for the lone W on Te2, and the results above are for that form. A lower form may still have been missed. Zero-point motion and the entropy of vibrations are left out.", "Only the neutral solute was calculated. The host's bands only touch or overlap slightly, so the real crystal may have a gap, and a charged solute may then cost less.", "The remaining notes are on the crystal's structure and ground state.", "Another structure of this formula, one built by analogy with a form of Bi₃Te₂Se, in space group P-3m1 too but with its atoms arranged differently, lies 48 meV per atom below the crystal.", "The ground state's bands, in r²SCAN+rVV10, touch or overlap only slightly, and that functional can close a real gap."]}, "run_times": {"this_property": ["Choice of a supercell: 1 s on 16 vCPUs (AMD EPYC).", "r²SCAN+rVV10 single point (12 atoms, 168 k-points): 24 s on 16 vCPUs (AMD EPYC).", "r²SCAN+rVV10 single point, 16 runs: from 18 s (12 atoms, 168 k-points) to 8.8 min (84 atoms, 24 k-points, spin-polarised) on 16 vCPUs (AMD EPYC), summing to 53 min.", "r²SCAN+rVV10 relaxation in a fixed cell, 23 runs (84 atoms, 4 k-points): from 64 s (6 steps) to 5.3 min (spin-polarised, 10 steps) on 16 vCPUs (AMD EPYC), summing to 58 min.", "Together these used 30 vCPU-hours.", "Its runs, timed or not, include those on the perfect crystal, but not any shared ones behind its elements' energies and its competing phases."]}}